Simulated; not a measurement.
{"property": "cleavage", "host": "Ni3Ga", "host_structure": "L1₂", "plane": "(1 0 0)", "series": ["The cleavage of L1₂ Ni3Ga", "The cleavage of L1₂ crystals on (1 0 0)"], "definition": "The work of separation is the energy to part the crystal at a cut, per unit area, and so is the sum of the two new faces' energies. The rigid one moves the two sides apart with no atom relaxed, and the traction is its slope with the opening. The cut is the one with the lowest relaxed work that was found in the plane's own cell, and the lowest work also counts any wider cell that was searched. Griffith's toughness is the stress intensity at which a sharp mode-I crack on this plane releases the lowest work, by anisotropic elasticity in plane strain. It is given as a range over the directions of the crack's front. It leaves out lattice trapping and plastic flow, so a ductile metal's real toughness is far higher. The z axis is the plane's normal, so a slab's upper face is (1 0 0).", "method": "r²SCAN in VASP 6.6.1 (a patched build), on 20 atoms that are 17.7 Å thick, in a cell of 3.53 × 3.53 Å, with about 12.5 Å of vacuum once they're apart. The learned potential PET-MAD ranked 3 cuts of the plane's own cell, and searched the lowest for other forms, in 62 relaxations from shakes and bursts of heat. It searched 2 doubled cells likewise, for reconstructions and stepped cuts, in 244 more. r²SCAN then relaxed the starts that are listed, and every value and structure here is DFT's. No atom was added or removed, and a reconstruction of a longer period would be missed. Proposed forms in which a layer peels off were left out, since in a metastable crystal they begin another phase. So were clean faces on which the search's heat or hard shakes had put an atom on another element's site, or sunk one metal below another, which takes diffusion. The slab's middle, with 4 of its atoms, was held as in the crystal. The rest was relaxed on 64 k-points, and the energy is on 196 k-points, with Methfessel–Paxton smearing of 0.2 eV and, where its faces differ, a dipole correction. A relaxation had that only if the slab has a gap and its two vacuum levels differ by over 1 eV. The closed cell has the same points in the plane, and its cut was opened by lengthening its third vector, with fewer points along that as it opens, which can move the curve's tail by up to 3% of the work. All values are from plane waves to 600 eV and the PAW datasets Ni_sv_GW and Ga_h. Stresses were corrected for the basis's Pulay stress. The clean cells were run without spin. PBEsol, RPBE and r²SCAN+rVV10 repeated the key energies, and the traction at r²SCAN's peak, as single points on its structures, strained to their own lattices, but for r²SCAN+rVV10, which is on r²SCAN's. The other functionals had the starting moments of r²SCAN's magnetic states, and tried no others. Bader's charges are from critic2. Neighbours are listed out to 3.05 Å, or to 1.22 times the nearest one's distance if that is more, and gaps are those on the k-mesh. There is no spin–orbit coupling, zero-point motion or temperature.", "known_errors": "The main method missed its check against published measurements, most of them taken from abstracts or at second hand: Griffith's toughness was off by 64% (1.3 MPa√m) at the median of 12 measured planes of metallic crystals, and too low in 9, as plastic flow adds to the real one, and the order was right in 60% of the pairs whose measurements differ by over 30%. The plane of lowest toughness was one that is seen to cleave most readily in 36 of 47 crystals. In a sample of planes, a finer k-mesh or a thicker slab moved the work by under 1%, but by 3% where a face reconstructs deeply. Single points in a second code, our DFT code, on the same structures gave most works within 2%, and all within about 4%. With dispersion a slab still attracts its images: twice the vacuum raised such functionals' works by up to 0.013 J/m², which is 3% of a layered crystal's. A harder search of the wider cells was then added wherever a wider form competes, except in metallic elements, but such a plane may have a still lower one. The traction is that of the cut of the lowest rigid work, and on the learned potential another cut's peak is over 10% lower in 4% of planes.", "doubts": ["Some of these results are doubtful; see the notes after them."], "rigid_work_of_separation_J_per_m2": {"r2SCAN": 4.46, "PBEsol": 4.61, "RPBE": 3.42, "r2SCAN+rVV10": 5.12}, "relaxed_work_of_separation_J_per_m2": {"r2SCAN": 4.4, "PBEsol": 4.56, "RPBE": 3.38, "r2SCAN+rVV10": 5.05}, "agreement_on_the_lowest_work": "The methods span 1.67 J/m², or 38% of their mean size.", "peak_traction_GPa": {"r2SCAN": 30.5, "PBEsol": 30.9, "RPBE": 24.4, "r2SCAN+rVV10": 32.5}, "agreement_on_the_traction": "The methods span 8.1 GPa, or 27% of their mean size.", "opening_at_the_peak_r2SCAN_ang": 0.53, "Griffith_toughness_r2SCAN_MPa_sqrt_m": [0.93, 1.0], "stiffness_along_the_normal_r2SCAN_GPa": 253, "cut": {"bonds_broken_in_the_cell": "4 Ni–Ni of 2.50 Å, 4 Ni–Ga of 2.50 Å", "outermost_atoms": "2 Ni on the upper face and 1 Ni + 1 Ga on the lower", "gap_between_its_atomic_planes_ang": 1.77, "bonds_broken_per_nm2": 64.1, "rigid_work_per_broken_bond_r2SCAN_eV": 0.43}, "perfect_crystal_r2SCAN": {"space_group": "Pm-3m (221)", "conventional_cell_to_which_the_indices_refer": {"a_ang": 3.533}, "atoms": [{"element": "Ni", "neighbours_ang": "8 Ni at 2.499, 4 Ga at 2.499", "bader_charge_e": -0.16}, {"element": "Ga", "neighbours_ang": "12 Ni at 2.499", "bader_charge_e": 0.47}]}, "rigid_opening_r2SCAN": {"columns": ["opening_ang", "energy_J_per_m2", "traction_GPa"], "rows": ["0 | 0.0 | 0.02", "0.15 | 0.13 | 15.8", "0.3 | 0.449 | 25.4", "0.45 | 0.867 | 30.0", "0.53 | 1.109 | 30.5", "0.6 | 1.324 | 30.2", "0.8 | 1.907 | 28.5", "1.05 | 2.549 | 23.2", "1.4 | 3.238 | 16.1", "1.9 | 3.835 | 8.94", "2.6 | 4.229 | 3.44", "3.6 | 4.399 | 0.8", "apart | 4.461 | –"]}, "starts_on_the_coarser_mesh_r2SCAN": [{"start": "the rigid cut", "work_J_per_m2": 4.4, "ended": "as the one given"}, {"start": "a shake of the best", "work_J_per_m2": 4.4}], "relaxed_slab_r2SCAN": {"work_function_eV": {"upper_face": 4.9, "lower_face": 4.66}, "outermost_atoms_of_the_upper_face": [{"element": "Ni", "depth_ang": 0.0, "moved_outwards_ang": -0.07, "moved_sideways_ang": 0.0, "neighbours_ang": "2 Ni at 2.446, 2 Ga at 2.447, 4 Ni at 2.499", "bader_charge_e": -0.12}, {"element": "Ni", "depth_ang": 1.69, "moved_outwards_ang": 0.01, "moved_sideways_ang": 0.0, "neighbours_ang": "4 Ni at 2.446, 4 Ni at 2.498, 4 Ga at 2.499", "bader_charge_e": -0.12}, {"element": "Ga", "depth_ang": 1.69, "moved_outwards_ang": 0.01, "moved_sideways_ang": 0.0, "neighbours_ang": "4 Ni at 2.447, 8 Ni at 2.498", "bader_charge_e": 0.51}], "outermost_atoms_of_the_lower_face": [{"element": "Ga", "depth_ang": 0.0, "moved_outwards_ang": -0.02, "moved_sideways_ang": 0.0, "neighbours_ang": "4 Ni at 2.486, 4 Ni at 2.499", "bader_charge_e": 0.28}, {"element": "Ni", "depth_ang": 0.04, "moved_outwards_ang": -0.06, "moved_sideways_ang": 0.0, "neighbours_ang": "4 Ni at 2.457, 4 Ga at 2.499", "bader_charge_e": -0.13}, {"element": "Ni", "depth_ang": 1.75, "moved_outwards_ang": 0.0, "moved_sideways_ang": 0.0, "neighbours_ang": "2 Ni at 2.457, 2 Ga at 2.486, 6 Ni at 2.496, 2 Ga at 2.501", "bader_charge_e": -0.16}], "structure": {"cell_ang": [[3.533, 0.0, 0.0], [0.0, 3.533, 0.0], [0.0, 0.0, 28.4]], "atoms_ang": ["Ni -1.767 -1.767 6.313", "Ga 0.000 0.000 6.271", "Ni 0.000 -1.767 8.020", "Ni -1.767 0.000 8.020", "Ni -1.767 -1.767 9.774", "Ga 0.000 0.000 9.790", "Ni 0.000 -1.767 11.547", "Ni -1.767 0.000 11.547", "Ni -1.767 -1.767 13.317", "Ga 0.000 0.000 13.317", "Ni 0.000 -1.767 15.084", "Ni -1.767 0.000 15.084", "Ni -1.767 -1.767 16.859", "Ga 0.000 0.000 16.844", "Ni 0.000 -1.767 18.625", "Ni -1.767 0.000 18.625", "Ni -1.767 -1.767 20.392", "Ga 0.000 0.000 20.390", "Ni 0.000 -1.767 22.082", "Ni -1.767 0.000 22.082"]}}, "notes_on_the_results": {"doubts": ["r²SCAN gives the unstrained Ni3Ga moments of up to 0.38 μB, which lower it by 22 meV an atom. It isn't a ferromagnet, so that was taken as the functional's error, and its own atoms were given no moments."]}, "run_times": ["r²SCAN relaxation of the crystal, in VASP (4 atoms): 667 s on 16 vCPUs (AMD EPYC).", "a search of cuts and their faces on the learned potential PET-MAD (20 atoms): 166 s on 16 vCPUs (AMD EPYC).", "r²SCAN relaxation of a slab, in VASP (20 atoms): 2,314 s on 16 vCPUs (AMD EPYC).", "r²SCAN relaxation of a slab, from a shake, in VASP (20 atoms): 7,211 s on 16 vCPUs (AMD EPYC).", "r²SCAN single point of the closed cell, in VASP (20 atoms): 2,373 s on 16 vCPUs (AMD EPYC).", "r²SCAN single point of a slab, in VASP, 2 runs (20 atoms): 2,920 to 3,935 s each on 16 vCPUs (AMD EPYC).", "r²SCAN single point of a partly opened cut, in VASP, 11 runs (20 atoms): 2,199 to 15,866 s each on 16 vCPUs (AMD EPYC, Intel Xeon).", "PBEsol relaxation of the crystal, in VASP (4 atoms): 46 s on 16 vCPUs (AMD EPYC).", "PBEsol single point of the closed cell, in VASP (20 atoms): 813 s on 16 vCPUs (AMD EPYC).", "PBEsol single point of a slab, in VASP, 2 runs (20 atoms): 914 to 917 s each on 16 vCPUs (Intel Xeon).", "PBEsol single point of a partly opened cut, in VASP (20 atoms): 865 s on 16 vCPUs (AMD EPYC).", "RPBE relaxation of the crystal, in VASP (4 atoms): 77 s on 16 vCPUs (AMD EPYC).", "RPBE single point of the closed cell, in VASP (20 atoms): 840 s on 16 vCPUs (AMD EPYC).", "RPBE single point of a slab, in VASP, 2 runs (20 atoms): 1,060 to 1,436 s each on 16 vCPUs (AMD EPYC, Intel Xeon).", "RPBE single point of a partly opened cut, in VASP (20 atoms): 799 s on 16 vCPUs (Intel Xeon).", "r²SCAN+rVV10 single point of the closed cell, in VASP (20 atoms): 1,746 s on 16 vCPUs (AMD EPYC).", "r²SCAN+rVV10 single point of a slab, in VASP, 2 runs (20 atoms): 2,216 to 3,308 s each on 16 vCPUs (AMD EPYC, Intel Xeon).", "r²SCAN+rVV10 single point of a partly opened cut, in VASP (20 atoms): 2,901 s on 16 vCPUs (AMD EPYC).", "a search of faces in a wider cell on the learned potential PET-MAD, 3 runs (40 atoms): 503 to 624 s each on 16 vCPUs (AMD EPYC).", "r²SCAN phonons and stiffness of the unstrained crystal, in VASP (32 atoms): 11,229 s on 32 vCPUs (AMD EPYC)."]}